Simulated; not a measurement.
{"formula": "Zr2TaSe6", "space_group": "C2/m", "property": "one free layer's structure and bands, and the energy to peel it off the crystal", "method": {"name": "r²SCAN+rVV10", "program": "dft", "known_error": "In our tests its exfoliation energies lay within the wide scatter of measurements for three crystals and 35% under the one measurement for a fourth, and of gapless layers only graphene has been compared, whose work function it put 0.3 eV too low."}, "notes": ["The layer's values leave out spin–orbit coupling.", "The shortest contact between the crystal's layers is Se–Se.", "The layer was relaxed with about 14 Å of vacuum between its images, keeping its symmetry, and wasn't tested for distortions or unstable vibrations. Its cell is converged to about 0.3% by its stress, with any steps made between relaxations in fixed cells.", "The space group and the ground state are the bulk crystal's, as are the sizes of the errors in the later notes, though their warnings about the method hold for the layer too."], "caution": "Some of these results are doubtful; see the notes after them.", "structure": {"free_layer": {"layer_group_in_its_standard_setting": "c2/m11", "cell": {"a": 3.672, "b": 9.756, "gamma": 100.85}, "columns": ["element", "x", "y", "height_Å"], "atoms": [["Zr", 0.6659, 0.3318, -0.011], ["Zr", 0.3341, 0.6682, 0.011], ["Ta", 0.0, 0.0, 0.0], ["Se", 0.2225, 0.4451, -1.623], ["Se", 0.8934, 0.7868, -1.594], ["Se", 0.5517, 0.1033, -1.576], ["Se", 0.4483, 0.8966, 1.576], ["Se", 0.1066, 0.2132, 1.594], ["Se", 0.7775, 0.5549, 1.623]], "relaxed_in": "r²SCAN+rVV10"}, "bulk_crystal": {"cell": {"a": 16.545, "b": 3.672, "c": 7.676, "beta": 106.25}, "sites": [["Zr", "4i", 0.3345, 0, 0.6677], ["Ta", "2a", 0, 0, 0], ["Se", "4i", 0.1628, 0, 0.0746], ["Se", "4i", 0.1654, 0, 0.5855], ["Se", "4i", 0.4962, 0, 0.24]], "relaxed_in": "r²SCAN+rVV10", "starting_structure": "a calculated one from the Alexandria database"}}, "values": {"exfoliation_energy_meV_per_Å2": 18.8, "exfoliation_energy_meV_per_atom": 73, "exfoliation_energy_from_a_better_stacking_meV_per_Å2": 21.1, "layer_band_gap_eV": 0.0, "layer_states_at_fermi_level_per_eV_per_atom": 0.31, "layer_work_function_eV": 5.08, "layer_magnetic_order": "none", "layer_thickness_between_outermost_nuclei_Å": 3.25, "layer_strain_when_freed_percent": 0.0, "layer_spacing_in_the_crystal_Å": 6.36, "shortest_contact_between_layers_Å": 3.77}, "ground_state": {"method": "r²SCAN+rVV10", "program": "dft", "energy_above_hull_meV_per_atom": 41, "magnetic_order": "none"}, "notes_on_the_results": {"notes": ["By an estimate from runs of rigid layers, the crystal would gain 2.3 meV/Å² by sliding its layers to another stacking."]}, "run_times": {"this_property": ["r²SCAN+rVV10 single point, 13 runs (9 atoms): from 10 s (90 k-points, cell with vacuum) to 37 s (990 k-points) on 16 vCPUs (AMD EPYC), summing to 5.4 min.", "r²SCAN+rVV10 relaxation in a fixed cell, 4 runs (9 atoms, 90 k-points, cell with vacuum): from 14 s (4 steps) to 21 s (5 steps) on 16 vCPUs (AMD EPYC), summing to 68 s.", "r²SCAN+rVV10 single point with band energies (9 atoms, 90 k-points, bands at 123 k-points, cell with vacuum): 23 s on 16 vCPUs (AMD EPYC).", "Together these used 1.8 vCPU-hours."]}}